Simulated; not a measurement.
{"formula": "Tl2AgIn3F12", "space_group": "R-3m", "property": "spin–orbit splittings at the band edges", "method": {"name": "r²SCAN with spin–orbit coupling", "program": "dft", "known_error": "In our tests on 11 semiconductors with no atom heavier than tellurium, r²SCAN's split-off energies were typically 5% under the measured ones (in Carrier and Wei, arXiv:cond-mat/0403409), while its gaps are usually too narrow, and its spin splittings have had only one test against measurement (Sakano et al., arXiv:1205.3005)."}, "notes": ["The bands, and so the gap, were made self-consistent with spin–orbit coupling, with no atom moved.", "The crystal has an inversion, which with time reversal keeps every level twofold, so no band's spins are split.", "Coordinates of k are in the reciprocal axes of the conventional cell.", "The remaining notes are on the crystal's structure and ground state.", "r²SCAN puts Cu's and Ag's filled d levels too high, so such a compound's gap is typically 1 to 2 eV too narrow, and can close.", "With spin–orbit coupling a gap in r²SCAN is usually too narrow, so it needn't be nearer the real one than the gap without."], "structure": {"cell": {"a": 7.961, "c": 17.052}, "sites": [["Tl", "6c", 0, 0, 0.3759], ["Ag", "3a", 0, 0, 0], ["In", "9d", 0.5, 0, 0.5], ["F", "18h", 0.1265, 0.8735, 0.1534], ["F", "18h", 0.1515, 0.8485, 0.7148]], "relaxed_in": "r²SCAN", "starting_structure": "a calculated one from the Alexandria database"}, "values": {"r²SCAN_gap_without_the_coupling_eV": 3.77, "r²SCAN_gap_with_the_coupling_eV": 3.6, "valence_top_at": "zone-boundary point k = (0.5, 0, 0.5)", "conduction_bottom_at": "zone-boundary point k = (0.5, 0, 0.5)", "valence_spin_splitting_meV": 0, "valence_spin_splitting_coefficient_α_eV_Å": 0, "conduction_spin_splitting_meV": 0, "conduction_spin_splitting_coefficient_α_eV_Å": 0}, "ground_state": {"method": "r²SCAN", "program": "dft", "energy_above_hull_meV_per_atom": 38, "magnetic_order": "none"}, "notes_on_the_results": {"notes": ["Without the coupling, neither edge is a threefold level that lies clear of the other bands, so no split-off energy is given."]}, "run_times": {"this_property": ["r²SCAN+SOC single point with band energies (18 atoms, 50 k-points, with a search for the band edges over many further k-points): 20 s on 16 vCPUs (Intel Xeon)."]}}